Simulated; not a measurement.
{"formula": "CoP2", "space_group": "P2_1/c", "property": "point defect", "of": {"defect": "P vacancy", "site": ["P", "4e", 0.3424, 0.6262, 0.1327]}, "method": {"name": "DD-RSH-CAM supercell at one k-point, with the atoms held where r²SCAN left them after a search in PBEsol, and corrected for its size", "program": "VASP 6.6.1, with our DFT code for the band gap and the permittivities, and pydefect 0.10.1 for the correction"}, "caution": "Some of these results are doubtful; see the notes after them.", "values": {"stable_charges": null, "transition_levels": null}, "structure": {"cell": {"a": 5.519, "b": 5.523, "c": 5.586, "beta": 114.34}, "sites": [["Co", "4e", 0.2279, 0.0019, 0.2123], ["P", "4e", 0.1607, 0.1279, 0.8187], ["P", "4e", 0.3424, 0.6262, 0.1327]], "relaxed_in": "r²SCAN", "starting_structure": "a measured one from the Crystallography Open Database"}, "ground_state": {"method": "r²SCAN", "program": "our DFT code", "energy_above_hull_meV_per_atom": 0, "magnetic_order": "none"}, "notes_on_the_results": {"notes": ["Charges from +3 to −3 were calculated, in a supercell of 72 atoms whose images lie 10.2 Å apart. There, at one mean-value k-point, away from Γ, VASP relaxed 24 defect structures with PBEsol, and then, with r²SCAN, the best at each charge that the defect held. A relaxation stops, often at its first step in the second functional, once it is predicted to gain under 4 meV more in the first or 8 meV in the second, and that gain is counted. One that runs out of steps may have up to 50 meV left. The size correction (after Kumagai and Oba) uses a static permittivity of 27 to 34 by axis. Of two sites it is on the one that is lowest at a charge of +1, by 0.09 eV in PBEsol. Its other charges were started only there, and on another site its levels may differ.", "VASP then ran DD-RSH-CAM on five of the defect's structures and on the perfect cell, with the atoms held. Those are the states that were stable in r²SCAN or might become so, and the hybrid hasn't tested any other charge. The valence-band top is the perfect cell's highest level, moved by r²SCAN's step from its k-point to the true top, and the gap of 0.1 eV is DD-RSH-CAM's by our DFT code. DD-RSH-CAM's share of exact exchange falls from 100% at short range to 5% at long range, which is the inverse of the crystal's electronic permittivity, and is half way between at 0.3 Å. Where a band edge is made of d levels whose shell isn't full, DD-RSH-CAM's gap can be far too wide: by 1 to 3 eV in the monoxides from MnO to NiO (Liu et al., 2020, J. Phys.: Condens. Matter 32, 015502). In our tests it is 0.7 eV too wide in TiO₂, whose shell is empty, and in LiCoO₂, whose cobalt has no moment, it is 6.5 eV where HSE06 gives 4.2.", "Its levels in DD-RSH-CAM aren't settled, since not every run finished soundly.", "Counting from the valence-band top, the study from r²SCAN's energies, in HSE06's gap of 0.8 eV, has (+1/0) at 0.50 eV; (0/−1) at 0.55 eV. That puts (+1/0) 0.27 eV and (0/−1) 0.21 eV below HSE06's conduction-band bottom.", "These further numbers aren't settled. A state at a charge of 0 isn't counted, since some of the charge is in a band. If it is counted, then by DD-RSH-CAM's own states, at +1, 0 and −3, the charge is 0 throughout the gap. The energy of so spread an electron depends on the cell. At its one k-point, the perfect crystal's lowest empty level lies 0.28 eV above the conduction-band bottom, and the electron gains up to 0.09 eV by exchange with itself.", "The remaining notes are on the crystal's structure and ground state.", "Learned potentials relaxed some other structures of this formula and put them higher, and DFT didn't calculate them, so one may still be lower.", "At its size, the gap in r²SCAN is typically 20 to 40% too narrow, by our tests, and can be under half the real one."], "on_the_method": {"known_error": "This sort of defect wasn't checked systematically, but donors' levels deeper than 0.1 eV were 0.4 eV from measured ones on average, and anion vacancies' 0.2 eV."}}, "run_times": {"this_property": ["Our DFT code, r²SCAN DFPT permittivity and Born charges with their ground state (12 atoms, 252 k-points, further k-points of its own for the field's response): 63 s on 16 vCPUs (Intel Xeon).", "Our DFT code, RPA@r²SCAN dielectric matrix at one q-point with its ground state (12 atoms, 4 k-points, 647 empty bands, 150 eV screening cutoff): 8 s on 16 vCPUs (AMD EPYC).", "Our DFT code, DD-RSH-CAM single point (12 atoms, 90 k-points): 64 s on 16 vCPUs (AMD EPYC).", "Our DFT code, DD-RSH-CAM's screened stand-in single point with band energies (12 atoms, 90 k-points, bands at 9 k-points): 3.0 min on 16 vCPUs (AMD EPYC).", "Our DFT code, r²SCAN single point (12 atoms, 60 k-points): 7 s on 4 vCPUs (AMD EPYC).", "Our DFT code, HSE06 single point with band energies (12 atoms, 90 k-points, bands at 9 k-points): 2.9 min on 16 vCPUs (AMD EPYC).", "Our DFT code, r²SCAN single point with band energies (12 atoms, 144 k-points, bands at 4 k-points): 14 s on 4 vCPUs (AMD EPYC).", "Our DFT code, r²SCAN DFPT Γ-point phonons, permittivity and Born charges with their ground state (12 atoms, 252 k-points, further k-points of its own for the field's response): 74 s on 16 vCPUs (AMD EPYC).", "pydefect, finite-size charge corrections, 28 runs: 2 to 3 s each on 4 vCPUs (AMD EPYC), summing to 72 s.", "Its runs, timed or not, include those on the perfect crystal, and the semilocal search for the defect's structures."]}}